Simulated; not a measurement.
{"formula": "CaHfO3", "space_group": "Imma", "property": "dielectric response", "method": {"name": "r²SCAN perturbation theory, at 0 K", "program": "dft", "known_error": "In our tests against measurements, in r²SCAN, electronic permittivities under 5, in transition metals' compounds, were typically 10% off (4 crystals), and static ones over 40 were from 6 to 130% too high, the largest worst (8, mostly measured at room temperature)."}, "notes": ["The indices and the reflectance, at normal incidence, hold well below the gap and above the vibrations, and the polarisability is by Clausius and Mossotti's relation. A single permittivity is a mean over directions, and the single index and the reflectance follow from the mean electronic permittivity. The principal indices are listed lowest first, and the birefringence is their spread.", "Tensors have x along a and y in the plane of a and b, and a Born tensor is that of the atom at its site's listed position, with a row for each direction of the field. An element's sites are numbered in the structure's order.", "The listed frequencies are harmonic, at Γ and transverse, with each degenerate set given once. Stability away from Γ wasn't calculated.", "The values leave out spin–orbit coupling.", "The remaining notes are on the crystal's structure and ground state.", "The gap in r²SCAN is typically 20 to 30% too narrow, by our tests."], "caution": "The crystal's structure or ground state is in some doubt; see the notes after the results.", "structure": {"cell": {"a": 5.72, "b": 7.972, "c": 5.645}, "sites": [["Ca", "4e", 0, 0.25, 0.4762], ["Hf", "4a", 0, 0, 0], ["O", "4e", 0, 0.25, 0.887], ["O", "8g", 0.25, 0.0629, 0.25]], "relaxed_in": "r²SCAN", "starting_structure": "a calculated one from the Alexandria database"}, "values": {"static_permittivity": 50.3, "electronic_permittivity": 4.07, "ionic_permittivity": 46.3, "refractive_index": 2.02, "principal_refractive_indices": [2.012, 2.019, 2.023], "birefringence": 0.011, "reflectance_below_the_gap": 0.114, "electronic_polarisability_Å3_per_formula_unit": 7.77, "static_permittivity_tensor": [[103, 0, 0], [0, 28.8, 0], [0, 0, 19.5]], "electronic_permittivity_tensor": [[4.05, 0, 0], [0, 4.07, 0], [0, 0, 4.09]], "born_charges_e": [{"site": "Ca", "mean": 2.44, "tensor": [[2.46, 0, 0], [0, 2.3, 0], [0, 0, 2.57]]}, {"site": "Hf", "mean": 5.52, "tensor": [[5.4, 0, 0], [0, 5.63, -0.32], [0, 0.68, 5.53]]}, {"site": "O1", "mean": -2.65, "tensor": [[-1.66, 0, 0], [0, -4.19, 0], [0, 0, -2.12]]}, {"site": "O2", "mean": -2.65, "tensor": [[-3.1, 0, -1.25], [0, -1.87, 0], [-1.17, 0, -2.99]]}], "infrared_active_frequencies_cm-1": [55, 163, 191, 202, 215, 226, 234, 271, 276, 363, 500, 535, 576], "permittivity_that_each_adds": [28.5, 1.99, 0.95, 3.97, 0.56, 0.04, 3.12, 1.79, 3.2, 0.53, 0.49, 0.69, 0.41], "other_optical_frequencies_cm-1": [109, 119, 202, 211, 228, 234, 274, 349, 413, 416, 458, 576, 611, 814], "highest_polar_longitudinal_frequency_cm-1": 743}, "ground_state": {"method": "r²SCAN", "program": "dft", "energy_above_hull_meV_per_atom": 25, "magnetic_order": "none"}, "notes_on_the_results": {"notes": ["Of the 46.3 that the ions add to the mean permittivity, 28.5 comes from the vibration at 55 cm⁻¹ (kinetic energy 55% O and 44% Ca) and 3.97 from that at 202 cm⁻¹ (65% Ca and 29% O). The polar vibrations' mean frequency, weighted by what each adds and taken over inverse squares, is 69 cm⁻¹.", "The lowest optical vibration's kinetic energy is 55% O and 44% Ca, and the highest one's 100% O.", "The structure's symmetry forbids piezoelectricity.", "The remaining notes are on the crystal's structure and ground state.", "The crystal lies 25 meV per atom above another structure of this formula, one from the Materials Project in space group Pnma."]}, "run_times": {"this_property": ["r²SCAN DFPT Γ-point phonons, permittivity and Born charges with their ground state (10 atoms, 4×4×4 k-mesh, further k-points of its own for the field's response): 28 s on 16 vCPUs (Intel Xeon)."]}}